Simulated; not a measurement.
{"formula": "Rb2PbGeI6", "space_group": "Fm-3m", "property": "refractive index and optical absorption", "method": {"name": "r²SCAN with spin–orbit coupling, by independent particles, with the shift that would give HSE06's gap without the coupling, and without excitons, local fields or phonons", "program": "dft", "known_error": "In our tests it missed 15 measured gaps of compounds of Tl, Pb or Bi by 0.4 eV on average, mostly too low, and eight refractive indices were 4% too high."}, "notes": ["Each transition is smeared by 0.1 eV, which limits how well an onset is placed.", "If this is a halide perovskite, its gap with the coupling is far too narrow: in our tests by 0.5 eV with germanium, and in static cubic cells by 1.1 to 2.1 with tin and 1.5 with lead.", "The remaining notes are on the crystal's structure and ground state.", "The ground state's two gaps alone don't show whether spin–orbit coupling has inverted the bands.", "Without spin–orbit coupling, the gap in r²SCAN+rVV10 of a compound of Pb, Bi or Po can be far wider than the real one, as it is in PbTe and Bi₂Te₃.", "With spin–orbit coupling a gap in r²SCAN+rVV10 is usually too narrow, unless the bands are inverted, so it needn't be nearer the real one than the gap without."], "caution": "Some of these results are doubtful; see the notes after them.", "structure": {"cell": {"a": 12.101}, "sites": [["Rb", "8c", 0.25, 0.25, 0.25], ["Pb", "4a", 0, 0, 0], ["Ge", "4b", 0.5, 0.5, 0.5], ["I", "24e", 0.2581, 0, 0]], "relaxed_in": "r²SCAN+rVV10", "starting_structure": "a calculated one from the Alexandria database"}, "values": {"refractive_index_at_long_wavelengths": 2.86, "electronic_permittivity": 8.21, "refractive_index_at_589_nm": 3.11, "abbe_number": null, "onset_of_direct_absorption_at_1_per_μm_eV": 0.62, "onset_above_band_gap_eV": 0.22, "onset_of_direct_absorption_at_10_per_μm_eV": 1.56, "direct_absorption_at_589_nm_per_μm": 20, "efficiency_of_an_ideal_solar_cell_0.5_μm_thick_by_direct_absorption_percent": 8.5}, "ground_state": {"method": "r²SCAN+rVV10", "program": "dft", "energy_above_hull_meV_per_atom": 71, "magnetic_order": "none"}, "notes_on_the_results": {"notes": ["Every transition is moved up by 0.21 eV, which without the coupling would make the least direct gap 1.20 eV, as in HSE06. The coupling narrows r²SCAN's least direct gap by 0.80 eV, to 0.19 eV, which the shift makes 0.40 eV. It narrows r²SCAN's band gap by 0.80 eV, and the same change turns the 1.20 eV in HSE06 into 0.40 eV.", "Up to 7 eV, the mean ε₂, smoothed by 0.1 eV, has a peak of 9.1 at 2.6 eV.", "Light of 589 nm lies above the direct gap, so the index there is the real part of a complex one, which we haven't tested and which can change fast with the wavelength. The index doesn't rise from 656 nm to 486, where it is 3.05 and 2.82, so it has no Abbe number.", "Sunlight (AM1.5G) offers 66.9 mA/cm² above the band gap of 0.40 eV, of which a film 500 nm thick on a mirror, with no reflection at its front, absorbs 59.0. With only the radiative loss of a perfect absorber with that gap, a film's efficiency would be 8.5%. That is as uncertain as the absorption near the edge.", "Without the coupling, by the same functional and shift, absorption would reach 1 per μm at 1.26 eV, which is 0.06 eV above its band gap of 1.20 eV; at 589 nm the absorption would be 13 per μm and the index 3.28; a film's efficiency would be 31.2%.", "The shift exceeds the unshifted direct gap with the coupling, so the strength of the absorption near the edge is uncertain."]}, "run_times": {"this_property": ["r²SCAN single point, 2 runs (10 atoms): 11 s (3×3×3 k-mesh) and 16 s (5×5×5 k-mesh) on 4 vCPUs (Intel Xeon).", "r²SCAN single point with band energies, 2 runs (10 atoms, 4×4×4 k-mesh): 14 s (bands at 2 k-points) and 27 s (bands at 32 k-points) on 4 vCPUs (Intel Xeon).", "HSE06 single point (10 atoms, 4×4×4 k-mesh): 21 s on 16 vCPUs (Intel Xeon).", "r²SCAN+SOC single point with band energies (10 atoms, 4×4×4 k-mesh, with a search for the band edges over many further k-points): 15 s on 16 vCPUs (Intel Xeon).", "r²SCAN+SOC ground state and band symmetries (10 atoms, 4×4×4 k-mesh): 81 s on 16 vCPUs (Intel Xeon).", "r²SCAN+SOC single point with independent-particle optics (10 atoms, 5×5×5 k-mesh, 20×20×20 k-mesh for the optics, 294 bands): 11 min on 16 vCPUs (Intel Xeon).", "r²SCAN single point with independent-particle optics (10 atoms, 5×5×5 k-mesh, 20×20×20 k-mesh for the optics, 147 bands): 84 s on 16 vCPUs (Intel Xeon).", "r²SCAN single point with independent-particle optics (10 atoms, 4×4×4 k-mesh, 147 bands, k·p interpolation between the k-points): 85 s on 4 vCPUs (Intel Xeon).", "Together these used 4.1 vCPU-hours."]}}